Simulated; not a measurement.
{"step": "Mo(NH)Br* → MoNBr* + H*", "face": "β-Mo₂N(001)", "about": "Part of a network of reactions for the thermal atomic layer deposition of Mo2N on itself. The slab was cut from the crystal at rev-vdW-DF2's lattice (a = 4.244, c = 7.987 Å), and is 10.3 Å thick, with its lowest 67% of atoms held and Mo and N outermost. In rev-vdW-DF2 it had the lowest surface energy of 12 endings with the film's own formula, of 8 low-index faces that aren't polar, each in its smallest cell. In rev-vdW-DF2's tests of this slab with Cl, CO and an adatom, a finer k-mesh than the energies' moved an energy of adsorption by up to 0.03 eV (1.3%), a wider cell (where the site was the same) by 0.01 eV (0.4%), and more held layers by 0.01 eV (0.6%), where the percentages are of those energies' mean size. In rev-vdW-DF2 3.5% of the bulk crystal's phonon modes are imaginary, down to 125i cm⁻¹, so it may distort, though this slab didn't. By that functional's static energies this ending would take up more N wherever the film is stable, so a lone fragment here binds to a face that would probably be partly covered. Vibrations are taken on a rigid slab, so by the reduced mass the stretch of a bond to one of its N, other than H's, can be a quarter or more too low. The film is taken to be this form of the crystal, though it may grow in another, or be amorphous.", "method": "Plane-wave PAW DFT in our DFT code. rev-vdW-DF2 made the structures and vibrations, from starts that learned potentials proposed, and r²SCAN+rVV10, optB88-vdW and RPBE are single points on those structures. optB88-vdW is close kin to rev-vdW-DF2, so their agreement shows little, and RPBE has no dispersion, so it binds large fragments too weakly. A star marks what is adsorbed. Each fragment is alone in its cell on a clean face, where a film that grows is crowded and rough. Energies are electronic, with no zero-point energy unless they say so. The slab is Mo72N36, with its lowest 72 atoms held, in a cell of 1.08 nm² by 25 Å, with a dipole correction. Its k-mesh is 2×2 shifted for structures and 3×3 shifted for energies, which are extrapolated from a Gaussian smearing of 0.2 eV. Each energy had a search for lower electronic states. rev-vdW-DF2's also tested for a magnet, and the other methods have spin only where it found one. Wavenumbers are with the slab held still, so by the reduced mass the stretch of a bond to one of its atoms is too low, by up to about half where that atom is much the lighter. Reactants and products are each at their lowest found, and apart, from runs that aren't among those timed here. Atoms count as bonded within 1.22 times the sum of their covalent radii plus 0.1 Å, and hollows of different stacking aren't told apart.", "search": "The learned potential PET-MAD began 18 scans and 40 guesses with the bonds half made, and refined the lowest, which it also tried at 24 other places. Another learned potential climbed from 32 copies of the lowest tops. DFT tried 1 of the lowest paths, and a lower one may exist. Moves between sites and conformers are taken to be faster than the step. One calculator jumped between all these structures, which is the likely cause of any warning on its trajectory's energy.", "known_errors": ["Against 15 barriers of small molecules on Ru, Rh, Ir and NiAl, derived from measurements (three are those of functionals that match molecular beams, one of them RPBE), the mean absolute error was 0.41 eV (46% of the mean size) in rev-vdW-DF2, 0.50 (55%) in r²SCAN+rVV10, 0.35 (39%) in optB88-vdW and 0.16 (18%) in RPBE. On average rev-vdW-DF2 put the 7 from the gas 0.56 eV (77%) too low, the 5 splittings on the surface 0.29 eV (31%) too low and the 3 recombinations 0.28 eV (22%) too high. In rev-vdW-DF2, 29 differences between them of over 0.2 eV (0.87 on average) were 58% off, and 86% had the right sign. So rev-vdW-DF2 missed our pass mark (0.2 eV and 25%, with differences under 50% off and 85% right in sign). RPBE met it. Trends between faces are barely tested. No measured case had a halogen, a precursor or a large ligand, or was on Mo or a silicide.", "In all 26 whole reactions that were checked against tabulated enthalpies (of metal halides, carbonyls and RuO₄), all four methods put the way from the gaseous precursor to the film too far uphill, by a mean 1.6 to 1.9 eV a molecule (47% to 57% of the mean size). Their spread doesn't show this error, and how it's shared among the steps is unknown.", "A random 162 steps were searched again on PET-MAD alone, about three times as hard and from another seed. In rev-vdW-DF2 its top was over 0.1 eV lower (about 14% of a typical barrier) in 24, and that much higher in 11. Only 10 of the lower ones were converged saddles that lead to the products, and those were at most 0.5 eV lower.", "As a test of the program alone, VASP made r²SCAN+rVV10 single points on the same structures for 1099 steps of smaller fragments without spin. Its barriers differed from our DFT code's by a mean 0.004 eV (0.6% of their mean size), and by at most 0.03."], "outcome": "The top is a saddle that was converged on DFT's forces, with a negative curvature along its mode. DFT relaxations from its two sides gave the structures before and after it. Those could stop at 0.05 eV/Å, so either may be a shelf and no true minimum.", "top_above_the_reactants_eV": {"rev-vdW-DF2": 1.04, "r²SCAN+rVV10": 1.08, "optB88-vdW": 1.08, "RPBE": 1.03, "range": "0.05 eV, 5% of their mean size (0.04 eV without RPBE)"}, "reaction_energy_eV": {"rev-vdW-DF2": -0.01, "r²SCAN+rVV10": -0.01, "optB88-vdW": 0.03, "RPBE": -0.01, "range": "0.04 eV, of values near zero (0.04 eV without RPBE)", "signs": "too near zero to tell"}, "rates": {"about": "By transition-state theory, at kT/h over the highest in free energy of the top and the two sides, with no tunnelling, diffusion or count of equivalent paths. Where two fragments meet, a constant is per site, and is to be multiplied by both coverages. The adsorbate's atoms vibrate harmonically on a rigid slab, with imaginary modes and those under 50 cm⁻¹ raised to that, which understates the entropy of what is loosely bound.", "°C": [200, 300, 400], "forward": {"rev-vdW-DF2_zero_point_change_to_the_top_eV": -0.15, "rev-vdW-DF2_prefactor_over_the_top_at_300_°C_per_s": "6.6e+12", "log10_rate_constant_per_s": {"rev-vdW-DF2": [3.3, 5.0, 6.2], "r²SCAN+rVV10": [2.9, 4.7, 5.9], "optB88-vdW": [2.8, 4.6, 5.9], "RPBE": [3.4, 5.0, 6.2], "range": [0.6, 0.4, 0.3], "range_without_RPBE": [0.5, 0.4, 0.3]}}, "backward": {"rev-vdW-DF2_zero_point_change_to_the_top_eV": -0.01, "rev-vdW-DF2_prefactor_over_the_top_at_300_°C_per_s": "8.9e+12", "log10_rate_constant_per_s": {"rev-vdW-DF2": [1.7, 3.7, 5.1], "r²SCAN+rVV10": [1.4, 3.4, 4.9], "optB88-vdW": [1.8, 3.7, 5.1], "RPBE": [1.8, 3.8, 5.2], "range": [0.4, 0.4, 0.3], "range_without_RPBE": [0.4, 0.3, 0.2]}}}, "in_rev-vdW-DF2": {"apart": {"Mo(NH)Br*": "Mo to 4 Mo; Br to 1 Mo; N to 1 Mo", "MoNBr*": "Mo to 4 Mo; Br to 1 Mo; N to 1 Mo", "H*": "H to 4 Mo"}, "along_the_path": {"before": {"eV_against_the_top_on_the_structures_mesh": -1.05, "parting_N3–H4_Å": 1.02, "bonded": "Mo to 4 Mo; Br to 1 Mo; N to 1 Mo"}, "top": {"eV_against_the_top_on_the_structures_mesh": 0.0, "parting_N3–H4_Å": 1.47, "bonded": "Mo to 4 Mo; Br to 1 Mo; N to 1 Mo; H to 1 Mo"}, "after": {"eV_against_the_top_on_the_structures_mesh": -1.02, "parting_N3–H4_Å": 2.99, "bonded": "Mo to 4 Mo; Br to 1 Mo; N to 1 Mo; H to 4 Mo"}}, "at_the_top": {"bonds_to_the_slab_Å": {"Mo1–Mo(s)": [2.65, 2.68, 2.73, 2.91], "Br2–Mo(s)": [2.72], "N3–Mo(s)": [2.06], "H4–Mo(s)": [1.86]}, "own_bonds_Å": {"Mo1–Br2": 2.56, "Mo1–N3": 1.79}, "bader_charge_e": -0.78, "bader_charges_e": {"Mo1": 0.75, "Br2": -0.53, "N3": -0.99, "H4": -0.02}, "work_function_eV": {"clean": 4.15, "with_it": 4.44}, "d_band_centre_of_the_bonded_atoms_when_clean_eV": -0.3, "largest_move_of_a_slab_atom_Å": 0.18, "wavenumbers_cm-1": "1328i 61 84 113 118 163 243 267 428 581 769 1378", "structure_Å": "Mo1 0.00 0.00 1.56; Br2 -1.73 -1.67 2.45; N3 1.29 1.22 1.79; H4 2.50 1.82 1.22; Mo(s) 1.43 1.45 -0.25; Mo(s) -1.64 -1.58 -0.26; Mo(s) -1.50 1.35 -0.21; Mo(s) 1.28 -1.50 -0.21"}}, "run_times": ["a search for a fragment's poses with the learned potential PET-MAD (112 atoms): 797 s on 16 vCPUs (Intel Xeon).", "a search for a step's saddles with the learned potential PET-MAD (112 atoms): 811 s on 16 vCPUs (AMD EPYC).", "rev-vdW-DF2 search for a saddle and its ends in our DFT code, with the learned potential PET-MAD choosing the steps (112 atoms): 819 s on 16 vCPUs (AMD EPYC).", "rev-vdW-DF2 relaxation of a slab in our DFT code (108 atoms): 56 s on 16 vCPUs (AMD EPYC).", "rev-vdW-DF2 single point on a slab in our DFT code, with a search for lower electronic states, 3 runs (108 to 112 atoms): 35 to 1,367 s each on 16 vCPUs (AMD EPYC, Intel Xeon).", "r²SCAN+rVV10 single point on a slab in our DFT code, with a search for lower electronic states, 2 runs (108 to 112 atoms): 332 to 659 s each on 16 vCPUs (Intel Xeon).", "optB88-vdW single point on a slab in our DFT code, with a search for lower electronic states, 2 runs (108 to 112 atoms): 76 to 247 s each on 16 vCPUs (AMD EPYC, Intel Xeon).", "RPBE single point on a slab in our DFT code, with a search for lower electronic states, 2 runs (108 to 112 atoms): 87 to 180 s each on 16 vCPUs (Intel Xeon).", "searches for saddles and their ends with a learned potential, and not DFT (112 atoms): 18 s on one shared H100.", "rev-vdW-DF2 force constants of an adsorbate by finite differences in our DFT code (112 atoms): 940 s on 16 vCPUs (Intel Xeon)."]}